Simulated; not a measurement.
{"formula": "Ba4MnTaO8", "space_group": "Cmmm", "property": "magnetic ground state among collinear orders", "method": {"name": "r²SCAN+U (U = 1.7 eV on Mn)", "program": "dft", "known_error": "On oxides and halides with a U in our tests, it told rightly whether a magnet has a net moment or is an antiferromagnet in 158 of 184, missed measured ordered moments by 0.3 μB on average, and gave an order to 10 of 11 that really have none. Its competing phases and elements may have used one too. Put on one zero, their energies agreed within 0.13 meV per atom in nine of ten, but about one magnetic run in fifty ended in another state."}, "notes": ["The moments are spins alone, and a site's is that within a sphere whose radius is about 0.4 of its atom's shortest bond.", "The values with spin–orbit coupling rest on a further run, with no atom moved and the spins started along c. All the others leave it out.", "In our tests on oxides, the gap in r²SCAN with a U missed measured ones by 0.5 eV on average, and was about as often too wide as too narrow."], "caution": "Some of these results are doubtful; see the notes after them.", "values": {"magnetic_order": "antiferromagnetic", "kind_of_order_is_decided_in_this_method": true, "net_moment_μB_per_formula_unit": 0.0, "site_moments_μB": {"Mn": [3.39, -3.39]}, "with_spin_orbit": {"sizes_of_spin_moments_μB": {"Mn": 3.39}}, "without_it_on_the_same_k_points": {"sizes_of_spin_moments_μB": {"Mn": 3.39}}, "list_of_orders": [{"order": "the ground state's order (spins opposed in all of the Mn–Mn pairs at 5.81 Å and half at 7.19 Å)", "energy_meV_per_magnetic_atom": -2.4}, {"order": "spins opposed in none of the Mn–Mn pairs at 5.81 Å and all at 7.19 Å", "energy_meV_per_magnetic_atom": 0.0}, {"order": "parallel spins", "energy_meV_per_magnetic_atom": 0}, {"order": "spins opposed in half of the Mn–Mn pairs at 5.81 Å and all at 7.19 Å", "energy_meV_per_magnetic_atom": 2.5}]}, "structure": {"cell": {"a": 5.821, "b": 13.144, "c": 5.808}, "sites": [["Ba", "4i", 0, 0.3541, 0], ["Ba", "4j", 0, 0.1431, 0.5], ["Mn", "2a", 0, 0, 0], ["Ta", "2c", 0.5, 0, 0.5], ["O", "4i", 0, 0.1477, 0], ["O", "4j", 0, 0.3464, 0.5], ["O", "8o", 0.2592, 0, 0.2582]], "relaxed_in": "r²SCAN+U (U = 1.7 eV on Mn)", "starting_structure": "a calculated one, made by putting other elements into a structure from the Materials Project or the Crystallography Open Database and relaxing it with the learned potential PET-OMat"}, "ground_state": {"method": "r²SCAN+U", "program": "dft", "energy_above_hull_meV_per_atom": 0}, "notes_on_the_results": {"notes": ["By their coarse meshes of k-points, the list's energies can be several meV off.", "In a separate calculation of its elastic constants at 0 K, a strain lowered the structure's energy, so it came out mechanically unstable. These values are for it undistorted.", "Spins are opposed in all of the Mn–Mn pairs at 5.81 Å and in half at 7.19 Å. The spins form alternating (111) layers, 3.9 Å apart.", "This is the lowest state found from six collinear starts. The list's distances and energies, per Mn, are from rougher runs with fewer k-points, on the structure relaxed from parallel spins. With the full k-points, and relaxed only where that promised a gain, this state lies 2.4 meV per Mn below parallel spins. Relaxing this order promised next to no gain, so its structure is the one to which the parallel start relaxed. The list leaves out further states, from +2.5 up.", "The electrons with a U may settle in several states, and this is the lowest that a search found in this cell."]}}